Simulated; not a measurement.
{"formula": "La3ZnGa2", "space_group": "P4/mmm", "property": "plasma frequency and Fermi velocity", "method": {"name": "r²SCAN", "program": "The DFT code and BoltzTraP2 26.3.1", "known_error": "In our tests on 28 metals, its plasma frequencies missed the measured ones by 13% in the median and were mostly too high, most of all in the magnets Fe and FeSn, at 1.7 and 2.6 times the measured."}, "notes": ["BoltzTraP2 interpolated the bands from 140 irreducible k-points. The sums over the Fermi surface are at 300 K, without spin–orbit coupling. The plasma frequency is Drude's, unscreened. All electrons are taken to have one mean free path λ, which isn't calculated. Correlations that make electrons heavier are left out."], "caution": "The crystal's structure or ground state is in some doubt; see the notes after the results.", "values": {"plasma_frequency_eV": 3.27, "rms_fermi_velocity_1e5_m_per_s": 3.9, "resistivity_times_mean_free_path_1e-16_ohm_m2": 21.8, "lowest_plasma_frequency_eV": 3.23, "highest_plasma_frequency_eV": 3.36, "resistivity_times_mean_free_path_along_best_axis_1e-16_ohm_m2": 18.8, "resistivity_times_mean_free_path_along_worst_axis_1e-16_ohm_m2": 23.7}, "structure": {"cell": {"a": 3.735, "c": 11.516}, "sites": [["La", "1a", 0, 0, 0], ["La", "2g", 0, 0, 0.3327], ["Zn", "1d", 0.5, 0.5, 0.5], ["Ga", "2h", 0.5, 0.5, 0.1717]], "relaxed_in": "r²SCAN", "starting_structure": "a calculated one from the Alexandria database"}, "ground_state": {"method": "r²SCAN", "program": "dft", "energy_above_hull_meV_per_atom": 50, "magnetic_order": "none"}, "notes_on_the_results": {"notes": ["The plasma frequency is 3.23 eV in the ab plane and 3.36 along c, with a root mean square of 3.27. On their own k-mesh, these sums have 0.72 states per eV and atom at the Fermi level.", "The resistivity times λ is 23.7 × 10⁻¹⁶ Ω m² in the ab plane and 18.8 along c, with a harmonic mean of 21.8.", "The remaining notes are on the crystal's structure and ground state.", "Another structure of this formula, one from Alexandria in space group P-3m1, lies 8 meV per atom below the crystal."]}, "run_times": {"this_property": ["r²SCAN single point with band energies, 2 runs (6 atoms, 288 k-points): 11 s (bands at 60 k-points) and 16 s (bands at 140 k-points) on 4 vCPUs (AMD EPYC).", "r²SCAN single point with band energies (6 atoms, 288 k-points, bands at 320 k-points): 14 s on 16 vCPUs (AMD EPYC).", "BoltzTraP2, band interpolation and Boltzmann transport, 2 runs (6 atoms): 7 s (6 bands, 60 irreducible k-points) and 11 s (8 bands, 140 irreducible k-points) on 4 vCPUs (AMD EPYC).", "Together these used 6.7 vCPU-minutes."]}}